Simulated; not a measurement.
{"formula": "NaAsS2", "space_group": "P2_1/c", "property": "relaxed structure and ground state", "method": {"name": "BLYP", "program": "dft", "in_general": "The crystal is relaxed with density functional theory in a plane-wave PAW code, using BLYP, a GGA functional, with spin. DFT starts from a learned potential's guess (PET-MAD or PET-OMat) where that lies near the starting structure, and from the starting structure too where the guess goes far. A few collinear magnetic orders are tried wherever a moment survives, and the relaxation keeps the starting symmetry unless such an order lowers it. All this is at 0 K, for perfectly ordered crystals, without zero-point energy, spin–orbit coupling, a Hubbard U or long-range dispersion forces."}, "structure": {"cell": {"a": 6.156, "b": 12.035, "c": 5.805, "beta": 87.61}, "sites": [["Na", "4e", -0.0186, 0.126, 0.2553], ["As", "4e", 0.4181, 0.1464, 0.7177], ["S", "4e", 0.0597, 0.1263, 0.7526], ["S", "4e", 0.5146, 0.6629, 0.1897]], "relaxed_in": "BLYP", "starting_structure": "a measured one from the Crystallography Open Database", "before_relaxation": {"space_group": "P2_1/c", "cell": {"a": 5.859, "b": 11.291, "c": 5.569, "beta": 92.95}, "sites": [["Na", "4e", 0.0095, 0.1246, 0.2687], ["As", "4e", 0.4606, 0.1416, 0.7779], ["S", "4e", 0.0922, 0.1242, 0.7753], ["S", "4e", 0.4768, 0.6607, 0.1303]]}}, "values": {"volume_Å3_per_atom": 26.86, "density_g_per_cm3": 2.5, "formation_energy_eV_per_atom": -0.651, "band_gap_eV": 1.32, "least_direct_gap_eV": 1.32, "magnetic_order": "none"}, "measured": ["Measured at an unlisted temperature: a = 5.859 Å, b = 11.291 Å, c = 5.569 Å and β = 92.95° (Palazzi and Jaulmes, Acta Crystallographica B 33, 908, 1977; COD 2107325). The relaxed volume is 16.8% larger. In the measured cell, the relaxed fractional coordinates put the farthest atom 0.41 Å from its measured place."], "notes_on_the_results": {"notes": ["Relaxed NaAsS₂: space group P2_1/c, 16 atoms in the primitive cell, 26.86 Å³ per atom, 2.50 g/cm³", "Neighbours: Na has 6 S at 2.94 to 3.16 Å [NaS₆ octahedron, angles 73 to 103°]. As has 3 S (1 at 2.22, 1 at 2.39 and 1 at 2.40 Å) [AsS₃ trigonal pyramid]. S1 has 1 As at 2.22 Å and 4 Na at 2.94 to 3.05 Å. S2 has 2 As at 2.39 and 2.40 Å (106° apart) and 2 Na at 3.09 and 3.16 Å.", "DFT ends in this structure both from the starting structure and from a learned potential's guess.", "Formation energy: −0.651 eV per atom, from bcc Na (space group Im-3m), grey As (space group R-3m) and orthorhombic S₈ (space group Fddd).", "Magnetism: no moments survive from a start with parallel spins.", "Band gap (BLYP): 1.32 eV, direct, at the zone-boundary point k = (0.5, 0, 0). Here k is in the reciprocal axes of the conventional cell."]}, "run_times": {"this_calculation": ["BLYP single point, 3 runs (16 atoms): from 17 s (108 k-points) to 20 s (24 k-points, spin-polarised) on 4 vCPUs (Intel Xeon), summing to 55 s.", "BLYP relaxation, 3 runs (16 atoms): from 11 s (16 k-points, 2 steps) to 32 s (24 k-points, 8 steps) on 4 vCPUs (Intel Xeon), summing to 65 s.", "BLYP single point with band energies (16 atoms, 24 k-points, bands at 53 k-points): 9 s on 16 vCPUs (AMD EPYC).", "BLYP single point with band energies (16 atoms, 24 k-points, bands at 5 k-points): 12 s on 4 vCPUs (Intel Xeon).", "Together these used 11 vCPU-minutes."]}}